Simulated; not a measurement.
{"material": "amorphous Ge₃₆Te₃₉S₂₅", "family": "selector and phase-change alloys", "design": {"base": "Te", "second": "Ge", "second_percent": 36, "third": "S", "third_percent": 25, "fourth": null, "fourth_percent": 0}, "nominal_atomic_percent": {"Ge": 36.0, "S": 25.0, "Te": 39.0}, "method": "One cell of this glass, which learned potentials quenched from the melt and DFT then relaxed. One cell's values scatter about the glass's. The melts were cooled under a load, which was chosen to bring six trial glasses near their measured densities. So fast a quench leaves more disorder than a real glass has, and the composition may really crystallise or unmix. VASP then calculated the cells in r²SCAN+rVV10 at one k-point, without spin. A cell counts as relaxed if no force is over 0.15 eV/Å. A learned potential proposes how the ions follow a strain or a field, and directions in which it slides are pinned. That can leave one cell's modulus a fifth too high. The moduli are Voigt's averages, an upper bound. Neighbours are counted within 0.4 Å of the sum of their covalent radii but not across four-membered rings, and their means are over the atoms. The mean bond length averages each kind of bond's median. The formation energy is from the elements' crystals and molecules, whose runs had their own cutoff and k-meshes, with no correction. The electrons' responses are plain r²SCAN's. The spectrum is of independent electrons on a finer mesh, with the empty bands raised by HSE06's shift. Tauc's line is fitted where α is 100,000 to 400,000 per cm. The index is at 1550 nm, from that spectrum alone. The index leaves out the defects' absorption, below the Tauc gap or under 0.25 eV in r²SCAN. A nearly gapless cell's index can be a fifth from the others'.", "check_against_measurements": {"summary": "Against measurements on chalcogenide films and glasses, this method's mean error, and its root-mean-square error in a change, were: density 3% low and 4% (32 cases, and 1 with no value); Young's modulus 14% low and 20% (32 cases); index 7% high and 11% (18 cases); dielectric constant κ 4% high and 24% (8 cases, and 2 with no value); Tauc gap 22% low and 29% (27 cases). Over amorphous materials of all sorts, they were 1% high and 2% for 50 bond lengths, and 1% high and 13% for 53 coordination numbers. Between like materials the Tauc gap did no better than predicting no change. There were too few cases to judge dielectric constant κ. No formation energy or thermal conductivity was compared.", "properties": {"density": {"bar": "met", "least_change_taken_as_resolved": "10%"}, "Young's modulus": {"bar": "missed, with an error in a change of 20%, against a bar of 13% and 44% for predicting no change", "least_change_taken_as_resolved": "22%"}, "refractive index": {"bar": "missed, with an error in a change of 11%, against a bar of 3.5% and 22% for predicting no change", "least_change_taken_as_resolved": "13%"}, "mean bond length": {"bar": "missed, with an error in a change of 2.7% among films, against a bar of 2% and 22% for predicting no change", "least_change_taken_as_resolved": "4%"}, "mean coordination number": {"bar": "missed, with an error in a change of 13% (15% among films), against a bar of 10% and 69% for predicting no change", "least_change_taken_as_resolved": "17%"}}, "failed": {"Tauc gap, between like materials": "an error in a change of 29%, against a bar of 9% and 24% for predicting no change"}}, "atoms_in_the_cell": {"Ge": 36, "S": 25, "Te": 39}, "density_g_per_cm3": 4.424, "youngs_modulus_gpa": 18.763, "mean_coordination": 2.72, "mean_bond_length_angstrom": 2.487, "formation_energy_ev_per_atom": -0.069, "static_dielectric_constant": 14.517, "refractive_index": 3.279, "tauc_gap_ev": 0.791, "bulk_modulus_gpa": 14.25, "shear_modulus_gpa": 7.326, "electronic_dielectric_constant": 9.134, "hse06_gap_between_levels_at_gamma_ev": 0.904, "failures": [], "structure_from_the_learned_potential": {"cubic_cell_side_angstrom": 14.636, "positions_angstrom": {"Ge": [[6.424, 2.649, 7.668], [3.36, 14.123, 14.386], [9.055, 0.189, 8.324], [4.853, 12.159, 0.146], [4.262, 5.309, 6.063], [11.436, 5.924, 9.118], [2.821, 11.852, 2.858], [12.65, 13.849, 7.544], [2.259, 3.344, 0.506], [6.812, 7.145, 0.812], [3.049, 1.846, 5.199], [11.82, 4.886, 3.502], [8.789, 7.794, 11.166], [1.618, 0.096, 1.618], [8.978, 4.857, 0.98], [4.185, 7.241, 3.122], [1.877, 1.044, 11.649], [4.962, 9.211, 5.956], [1.977, 8.429, 3.435], [11.066, 11.284, 13.425], [11.326, 11.674, 2.788], [0.362, 7.007, 10.265], [7.411, 13.471, 12.965], [8.235, 7.021, 7.504], [4.795, 1.256, 13.321], [5.802, 13.57, 7.756], [0.667, 9.572, 1.613], [6.454, 9.53, 9.084], [13.754, 9.757, 12.611], [13.231, 8.472, 4.601], [13.879, 1.659, 4.955], [10.134, 1.999, 2.456], [9.484, 9.019, 1.503], [9.44, 3.35, 9.73], [6.127, 11.79, 11.54], [1.242, 6.749, 13.576]], "S": [[10.196, 3.501, 4.139], [4.062, 7.315, 6.973], [7.038, 12.684, 0.364], [1.03, 11.756, 1.478], [8.528, 2.664, 1.058], [1.072, 0.749, 5.884], [4.608, 10.889, 1.992], [3.117, 13.968, 3.271], [7.881, 6.099, 2.509], [7.342, 9.251, 0.612], [4.56, 6.971, 0.937], [3.933, 5.167, 3.84], [1.99, 2.229, 2.407], [13.277, 11.833, 13.353], [8.229, 1.604, 6.763], [7.272, 14.064, 9.405], [14.132, 6.311, 12.242], [0.979, 9.063, 14.007], [0.498, 7.22, 4.602], [10.048, 11.316, 0.812], [10.277, 1.271, 9.871], [6.338, 4.363, 6.225], [3.943, 1.814, 11.293], [7.004, 1.015, 12.847], [5.842, 8.371, 3.99]], "Te": [[10.864, 4.75, 11.405], [13.065, 10.131, 6.606], [12.805, 9.129, 2.086], [9.963, 13.4, 12.281], [8.29, 10.541, 10.676], [9.515, 14.391, 3.588], [0.477, 1.348, 9.503], [13.579, 13.722, 9.984], [10.307, 12.712, 7.492], [6.868, 3.402, 10.128], [0.321, 9.648, 10.305], [7.747, 5.701, 13.486], [4.596, 11.736, 9.277], [2.231, 10.484, 4.972], [13.839, 5.923, 8.236], [14.289, 12.571, 5.906], [10.341, 8.271, 8.858], [9.273, 10.386, 3.852], [0.598, 2.59, 13.311], [10.113, 4.432, 7.47], [3.552, 6.751, 12.373], [13.146, 14.545, 3.13], [6.688, 0.03, 3.597], [7.657, 9.686, 6.808], [11.37, 8.714, 12.838], [12.268, 1.699, 6.968], [4.574, 10.305, 12.936], [6.515, 6.925, 9.733], [2.577, 5.676, 10.067], [12.421, 1.775, 1.247], [4.253, 1.102, 7.729], [14.199, 4.156, 4.306], [2.125, 13.195, 12.301], [11.527, 5.338, 0.916], [2.325, 3.873, 6.944], [11.143, 6.961, 4.956], [6.511, 12.596, 5.377], [0.981, 5.582, 1.211], [4.816, 3.441, 0.099]]}}, "structure_relaxed_by_dft": {"cubic_cell_side_angstrom": 14.66, "positions_angstrom": {"Ge": [[6.455, 2.647, 7.602], [3.403, 14.181, 14.49], [9.08, 0.181, 8.263], [4.858, 12.183, 0.167], [4.365, 5.339, 6.04], [11.42, 5.94, 9.166], [2.718, 11.917, 2.91], [12.673, 13.86, 7.545], [2.302, 3.393, 0.499], [6.846, 7.241, 0.839], [2.979, 1.822, 5.25], [11.816, 4.838, 3.54], [8.909, 8.114, 11.208], [1.591, 0.223, 1.596], [8.959, 4.898, 1.0], [4.217, 7.313, 3.093], [1.792, 0.995, 11.752], [5.058, 9.267, 5.957], [2.005, 8.44, 3.403], [11.109, 11.237, 13.404], [11.739, 11.452, 2.644], [0.42, 6.955, 10.198], [7.4, 13.439, 12.998], [8.367, 7.212, 7.508], [4.808, 1.211, 13.284], [5.778, 13.642, 7.814], [0.685, 9.552, 1.574], [6.069, 9.362, 9.075], [13.854, 9.732, 12.596], [13.31, 8.412, 4.544], [13.876, 1.588, 5.009], [10.017, 1.998, 2.504], [9.557, 9.076, 1.549], [9.378, 3.301, 9.747], [6.057, 11.894, 11.498], [1.334, 6.79, 13.547]], "S": [[10.112, 3.544, 4.165], [4.285, 7.31, 7.038], [7.045, 12.699, 0.407], [0.904, 11.767, 1.55], [8.458, 2.722, 1.064], [1.015, 0.784, 6.097], [4.514, 10.947, 2.034], [2.933, 14.029, 3.394], [7.884, 6.152, 2.534], [7.382, 9.361, 0.718], [4.592, 7.062, 0.89], [3.976, 5.227, 3.818], [2.219, 2.309, 2.441], [13.313, 11.814, 13.302], [8.24, 1.592, 6.692], [7.334, 14.058, 9.387], [14.231, 6.338, 12.22], [1.096, 9.107, 13.997], [0.554, 7.183, 4.589], [10.204, 11.321, 0.821], [10.312, 1.253, 9.823], [6.42, 4.343, 6.145], [3.862, 1.704, 11.267], [7.045, 0.978, 12.897], [5.896, 8.401, 3.981]], "Te": [[10.839, 4.695, 11.404], [13.101, 10.146, 6.513], [12.86, 8.845, 1.961], [9.952, 13.3, 12.232], [8.085, 10.641, 10.415], [9.25, 14.406, 3.476], [0.132, 1.477, 9.818], [13.513, 13.697, 10.034], [10.328, 12.735, 7.358], [6.808, 3.139, 10.11], [0.361, 9.614, 10.255], [7.801, 5.823, 13.522], [4.382, 12.144, 9.449], [2.245, 10.476, 5.002], [13.833, 5.729, 8.289], [14.411, 12.582, 5.969], [10.491, 8.387, 8.911], [9.645, 10.465, 3.902], [0.574, 2.587, 13.416], [10.034, 4.485, 7.507], [3.61, 6.824, 12.278], [13.086, 14.439, 3.25], [6.469, 0.108, 3.62], [7.646, 9.824, 6.886], [11.473, 8.63, 12.801], [12.254, 1.722, 7.027], [4.619, 10.35, 12.961], [6.978, 6.787, 9.83], [2.618, 5.571, 10.067], [12.337, 1.669, 1.377], [4.261, 1.16, 7.708], [14.208, 4.055, 4.249], [2.006, 13.203, 12.493], [11.522, 5.326, 0.966], [2.389, 3.973, 6.936], [11.245, 6.904, 5.069], [6.382, 12.689, 5.413], [1.054, 5.657, 1.184], [4.825, 3.496, 14.584]]}}, "run_times": ["melt and quench on a learned NEP in LAMMPS, and an anneal on PET-MAD-S 1.6, 6 runs (100 atoms): 793 to 1,408 s each on 4 vCPUs (AMD EPYC).", "r²SCAN+rVV10 relaxation in VASP, 6 runs (100 atoms): 417 to 1,208 s each on 16 vCPUs (AMD EPYC, Intel Xeon).", "r²SCAN response to a field in VASP, 4 runs (100 atoms): 1,282 to 2,529 s each on 16 vCPUs (AMD EPYC, Intel Xeon).", "r²SCAN+rVV10 force constants in VASP, 4 runs (100 atoms): 491 to 1,435 s each on 16 vCPUs (AMD EPYC, Intel Xeon).", "r²SCAN+rVV10 elastic constants in VASP, 6 runs (100 atoms): 527 to 1,239 s each on 16 vCPUs (AMD EPYC, Intel Xeon).", "HSE06 levels in VASP, 4 runs (100 atoms): 141 to 199 s each on 16 vCPUs (AMD EPYC, Intel Xeon).", "r²SCAN optical spectrum in VASP, 4 runs (100 atoms): 465 to 696 s each on 16 vCPUs (AMD EPYC, Intel Xeon)."]}